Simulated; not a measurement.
{"formula": "C10H12N2O3S", "space_group": "P-1", "property": "electric field gradients and quadrupole couplings", "method": {"name": "r²SCAN+rVV10", "program": "dft", "known_error": "In our tests on 74 crystals, 83 quadrupole couplings of various elements lay typically 10% from the measured ones, and within 25% four times in five, though small ones can be far off."}, "notes": ["The gradients are for atoms at rest. Vzz is the tensor's principal value of largest size. A coupling is the size of eQVzz/h, for the isotope's tabulated quadrupole moment Q (Stone, IAEA, INDC(NDS)-0833, 2021). A site's number counts its element's sites in the structure's order.", "Our tests had no ²H, and no ¹⁴N in a molecule. Where water or a CH₃, NH₃ or NH₄ group turns, a measured coupling is an average, and can be far smaller.", "The remaining notes are on the crystal's structure and ground state.", "In a crystal of molecules, the gap in r²SCAN+rVV10 was typically 35 to 45% narrower than by G₀W₀ in our tests."], "caution": "Some of these results are doubtful; see the notes after them.", "structure": {"cell": {"a": 6.652, "b": 7.97, "c": 9.947, "alpha": 89.13, "beta": 89.12, "gamma": 85.91}, "sites": [["C", "2i", -0.0089, 0.2467, 0.0149], ["C", "2i", 0.0671, 0.6513, 0.0952], ["C", "2i", 0.0766, 0.4094, 0.8191], ["C", "2i", 0.1086, 0.9043, 0.7907], ["C", "2i", 0.1951, 0.2056, 0.0384], ["C", "2i", 0.2325, 0.904, 0.4418], ["C", "2i", 0.2807, 0.3701, 0.8427], ["C", "2i", 0.3004, 0.546, 0.3984], ["C", "2i", 0.3395, 0.2689, 0.9525], ["C", "2i", 0.4364, 0.6326, 0.3202], ["H", "2i", 0.02, 0.0194, 0.8193], ["H", "2i", 0.0237, 0.8339, 0.7198], ["H", "2i", 0.0335, 0.4899, 0.734], ["H", "2i", 0.0865, 0.8661, 0.4101], ["H", "2i", 0.2256, 0.6161, 0.1087], ["H", "2i", 0.1799, 0.6081, 0.4562], ["H", "2i", 0.2443, 0.1289, 0.124], ["H", "2i", 0.2505, 0.937, 0.7453], ["H", "2i", 0.229, 0.0406, 0.4487], ["H", "2i", 0.2749, 0.8462, 0.5379], ["H", "2i", 0.4182, 0.5746, 0.7486], ["H", "2i", 0.4979, 0.2404, 0.9735], ["O", "2i", 0.1523, 0.3123, 0.4629], ["O", "2i", 0.1618, 0.8033, 0.9059], ["O", "2i", 0.4268, 0.2803, 0.3395], ["N", "2i", 0.2947, 0.3747, 0.4], ["N", "2i", 0.4228, 0.4463, 0.758], ["S", "2i", 0.4254, 0.8514, 0.3184]], "relaxed_in": "r²SCAN+rVV10", "starting_structure": "a measured one from the Crystallography Open Database"}, "values": {"sites": {"C1": {"Vzz_1e21_V_per_m2": -3.52, "asymmetry": 0.11}, "C2": {"Vzz_1e21_V_per_m2": 2.14, "asymmetry": 0.25}, "C3": {"Vzz_1e21_V_per_m2": 2.77, "asymmetry": 0.18}, "C4": {"Vzz_1e21_V_per_m2": 4.59, "asymmetry": 0.08}, "C5": {"Vzz_1e21_V_per_m2": 2.02, "asymmetry": 0.21}, "C6": {"Vzz_1e21_V_per_m2": 3.25, "asymmetry": 0.19}, "C7": {"Vzz_1e21_V_per_m2": -2.59, "asymmetry": 0.7}, "C8": {"Vzz_1e21_V_per_m2": 2.94, "asymmetry": 0.08}, "C9": {"Vzz_1e21_V_per_m2": 2.86, "asymmetry": 0.08}, "C10": {"Vzz_1e21_V_per_m2": 2.37, "asymmetry": 0.87}, "H1": {"Vzz_1e21_V_per_m2": 2.66, "asymmetry": 0.09, "isotope": "2H", "quadrupole_coupling_size_MHz": 0.184, "highest_NQR_line_MHz": 0.142}, "H2": {"Vzz_1e21_V_per_m2": 2.6, "asymmetry": 0.09, "isotope": "2H", "quadrupole_coupling_size_MHz": 0.18, "highest_NQR_line_MHz": 0.139}, "H3": {"Vzz_1e21_V_per_m2": 2.86, "asymmetry": 0.07, "isotope": "2H", "quadrupole_coupling_size_MHz": 0.198, "highest_NQR_line_MHz": 0.152}, "H4": {"Vzz_1e21_V_per_m2": 2.76, "asymmetry": 0.03, "isotope": "2H", "quadrupole_coupling_size_MHz": 0.191, "highest_NQR_line_MHz": 0.144}, "H5": {"Vzz_1e21_V_per_m2": 2.93, "asymmetry": 0.07, "isotope": "2H", "quadrupole_coupling_size_MHz": 0.203, "highest_NQR_line_MHz": 0.156}, "H6": {"Vzz_1e21_V_per_m2": 2.87, "asymmetry": 0.16, "isotope": "2H", "quadrupole_coupling_size_MHz": 0.199, "highest_NQR_line_MHz": 0.157}, "H7": {"Vzz_1e21_V_per_m2": 2.89, "asymmetry": 0.09, "isotope": "2H", "quadrupole_coupling_size_MHz": 0.2, "highest_NQR_line_MHz": 0.155}, "H8": {"Vzz_1e21_V_per_m2": 2.76, "asymmetry": 0.09, "isotope": "2H", "quadrupole_coupling_size_MHz": 0.191, "highest_NQR_line_MHz": 0.148}, "H9": {"Vzz_1e21_V_per_m2": 2.58, "asymmetry": 0.05, "isotope": "2H", "quadrupole_coupling_size_MHz": 0.178, "highest_NQR_line_MHz": 0.136}, "H10": {"Vzz_1e21_V_per_m2": 2.79, "asymmetry": 0.03, "isotope": "2H", "quadrupole_coupling_size_MHz": 0.193, "highest_NQR_line_MHz": 0.146}, "H11": {"Vzz_1e21_V_per_m2": 3.04, "asymmetry": 0.17, "isotope": "2H", "quadrupole_coupling_size_MHz": 0.21, "highest_NQR_line_MHz": 0.167}, "H12": {"Vzz_1e21_V_per_m2": 2.81, "asymmetry": 0.07, "isotope": "2H", "quadrupole_coupling_size_MHz": 0.194, "highest_NQR_line_MHz": 0.149}, "O1": {"Vzz_1e21_V_per_m2": 21.1, "asymmetry": 0.9, "isotope": "17O", "quadrupole_coupling_size_MHz": 13.1, "highest_NQR_line_MHz": 3.51}, "O2": {"Vzz_1e21_V_per_m2": 17.1, "asymmetry": 0.71, "isotope": "17O", "quadrupole_coupling_size_MHz": 10.6, "highest_NQR_line_MHz": 2.94}, "O3": {"Vzz_1e21_V_per_m2": 21.3, "asymmetry": 0.79, "isotope": "17O", "quadrupole_coupling_size_MHz": 13.2, "highest_NQR_line_MHz": 3.6}, "N1": {"Vzz_1e21_V_per_m2": 2.3, "asymmetry": 0.67, "Vzz_axis": "at 33° to its shortest bond (to O)", "isotope": "14N", "quadrupole_coupling_size_MHz": 1.14, "highest_NQR_line_MHz": 1.04}, "N2": {"Vzz_1e21_V_per_m2": -7.09, "asymmetry": 0.49, "Vzz_axis": "at 88° to the line to its nearest atom, an H", "isotope": "14N", "quadrupole_coupling_size_MHz": 3.51, "highest_NQR_line_MHz": 3.06}, "S": {"Vzz_1e21_V_per_m2": -21.1, "asymmetry": 0.92, "isotope": "33S", "quadrupole_coupling_size_MHz": 35.5, "highest_NQR_line_MHz": 20.1}}}, "ground_state": {"method": "r²SCAN+rVV10", "program": "dft", "energy_above_hull_meV_per_atom": 331, "magnetic_order": "none"}, "notes_on_the_results": {"notes": ["By Löwdin's projections, N1's p orbital along the axis of Vzz holds 0.97 electrons, and the two across it 1.16 each on average; N2's p orbital along the axis of Vzz holds 1.57 electrons, and the two across it 1.24 each on average. These counts move charge from anions to cations, so they compare only between sites with like neighbours, and to about 0.03 electron. In our tests such counts followed large changes of a gradient, but not always those of about 10%.", "Where the asymmetry is near 1, Vzz's sign and axis say little.", "The remaining notes are on the crystal's structure and ground state.", "Its volume ends 7% smaller than in the measured structure from which it began. The calculation leaves out thermal and zero-point expansion."]}, "run_times": {"this_property": ["r²SCAN+rVV10 single point with electric field gradients (56 atoms, 72 k-points): 42 s on 16 vCPUs (Intel Xeon).", "r²SCAN+rVV10 single point (56 atoms, 72 k-points): 44 s on 16 vCPUs (Intel Xeon).", "Together these used 23 vCPU-minutes."]}}